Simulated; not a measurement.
{"formula": "YS", "space_group": "Fm-3m", "property": "optical response and colour of a metal", "method": {"name": "r²SCAN", "program": "dft", "known_error": "In our tests on 21 metals, its reflectance near 633 nm missed the measured one by 4 percentage points in the median, but by 19 to 28 in copper, TiN and AuAl₂, and in an earlier test by 38 in VN."}, "notes": ["The spectrum is that of independent particles, without local fields or spin–orbit coupling. The free electrons' damping isn't calculated, but taken as 0.1 eV. The transitions between bands are smeared by 0.1 eV, and their lifetimes, which would smooth peaks and dips, are left out.", "A reflectance is a flat surface's at normal incidence, and the colour is that of its mirror reflection in daylight. They and ε are means over polarisations. The film is free-standing and has that mean ε, and the sunlight is AM1.5G. The sphere is far smaller than the wavelength, and a value for a range is a mean over photon energy.", "The lowest plasmon is taken as the first energy at which ε₁ rises through zero with an ε₂ under 2, or under 5 if that zero is sharp. The strongest peak of energy loss can lie far higher."], "structure": {"cell": {"a": 5.526}, "sites": [["Y", "4a", 0, 0, 0], ["S", "4b", 0.5, 0.5, 0.5]], "relaxed_in": "r²SCAN", "starting_structure": "a measured one from the Crystallography Open Database"}, "values": {"unscreened_plasma_energy_of_free_electrons_eV": 6.89, "lowest_plasmon_eV": 3.06, "interband_onset_eV": null, "width_of_clear_window_above_plasmon_eV": 0.0, "reflectance_percent": {"450 nm": 45, "550 nm": 80, "633 nm": 87, "650 nm": 88}, "permittivity_at_633_nm": {"ε1": -7.7, "ε2": 1.6}, "interband_ε2": {"0.5 eV": 4.5, "0.75 eV": 2.0, "1 eV": 1.3, "1.25 eV": 1.2, "1.5 eV": 1.1, "2 eV": 1.0, "3 eV": 1.1, "5 eV": 2.8}, "plasmonic_quality_−ε1/ε2_at_633_nm": 4.7, "colour_CIELAB": {"L*": 91, "a*": -5, "b*": 29, "C*": 30}, "sunlight_absorbed_by_an_opaque_piece_percent": 20, "daylight_through_a_10_nm_film_percent": 78, "absorption_of_a_small_sphere_in_water_um2_per_um3": {"400 to 700 nm": 70, "700 to 1350 nm": 1.9}, "mean_interband_ε2_from_800_to_2500_nm": 1.7}, "ground_state": {"method": "r²SCAN", "program": "dft", "energy_above_hull_meV_per_atom": 0, "magnetic_order": "none"}, "notes_on_the_results": {"notes": ["With the transitions between bands, the lowest plasmon lies at 3.06 eV, where the mean ε₁ rises through zero and ε₂, with the free electrons' part, is 1.2.", "The mean ε₂ of the transitions between bands is already over 1 at 0.3 eV, the lowest energy that is looked at, so no onset is given. But it falls under 1 higher up. Counting only energies below 5 eV, it stays there longest from 3.20 eV, and that stretch ends at 4.48 eV. It is over 1 at the plasmon, so no clear window, in which it would stay under 1, opens there.", "Between 0.5 and 5 eV, a small sphere of it in water absorbs with its most prominent peak at 2.38 eV, where its cross-section for each volume is 191 μm² per μm³ and ε is −3.5 + 1.3i. The sphere's plasmon needs ε₁ near −3.5 and a small ε₂."]}, "run_times": {"this_property": ["r²SCAN single point with independent-particle optics (2 atoms, 11×11×11 k-mesh, 18 empty bands): 23 s on 4 vCPUs (Intel Xeon Platinum 8259CL)."]}}